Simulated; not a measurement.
{"molecule": "GeH(NH2)2", "what": "The cross section and rate for the ionisation of diamidohydridogermanium by electrons, with its polarisability, in the gas", "formula": "H5GeN2", "ligands": {"NH2": "amido"}, "about": "Each species is calculated as one molecule in vacuum, in its lowest form found. Molecules are chosen to fill series, and some have never been made.", "series": ["The ions of MH(NH2)2, in the gas", "The ions of Ge(NH2)2X, in the gas", "The ions of GeHX2, in the gas", "The ions of GeHₙ(NH2)2, in the gas", "The ions of GeH₃₋ₙ(NH2)ₙ, in the gas", "The ions of GeH(NH2)ₙ, in the gas"], "method": {"structure": "The lowest form found of the neutral, a doublet, from starts that the learned potential OrbMol-v2 proposed. It was relaxed in ωB97X-D3(BJ), in PySCF.", "cross_section": "The binary-encounter-Bethe (BEB) model of Kim and Rudd (Phys. Rev. A 50, 3954), a formula with no fitted constant, on the binding and kinetic energies of Hartree–Fock orbitals from PySCF 2.15.1. Those are in def2-TZVP. The level with the largest share (96%) of the orbital that ωB97X-D3(BJ)'s ion lacks is moved to ωB97M-V's vertical ionisation energy, as is any that lies above that, and the others keep Hartree–Fock's energies, which are often too deep. The rates depend strongly on those levels, so they're rougher than the peak. It's the total over all the ions that a collision gives, but leaves out excitation followed by autoionisation. Orbitals of like energies are listed together. Atoms beyond Ne have that basis uncontracted, and SBKJC core potentials, after Huo and Kim (Chem. Phys. Lett. 319, 576). Ionisation from those cores is left out.", "on_G₀W₀'s_levels": "The same sum, on ωB97X-D3(BJ)'s orbitals in that basis, with their binding energies from PySCF's G₀W₀ (density-fitted, by analytic continuation), and with no level moved. Each estimates a band of the photoelectron spectrum, without spin–orbit coupling, though beyond about 20 eV a real band often breaks up into satellites. Levels that DFT puts deeper than 40 eV only keep DFT's energies, and are marked so. A level's make-up is Löwdin's, in the free atoms' orbitals. Each spin has levels of its own, which only roughly stand for the ion's multiplets.", "dipole_and_polarisability": "ωB97M-V without its VV10 term, in PySCF, with all electrons in x2c-TZVPPall and diffuse functions. The polarisability is the electronic part alone, from the dipole in small static fields."}, "checks_against_measurements": ["On 13 measured peak cross sections of main-group molecules (etchants, CO2 and halides of Si, Ga, Ge and Sn), BEB on Hartree–Fock's levels is off by a mean of 1.54 Å² (20.6%), and it misses the limits that were set beforehand (20% in values, 50% in their differences, and 85% of those with the right sign). Its mean signed error is -9.8%, and its largest is 3.71 Å². Its differences between related molecules are 38% off, and 10 of the 11 that are clearly not zero have the right sign. On those 13, BEB on G₀W₀'s levels is off by 22.7%, and misses the limits too. On 7 more (alcohols, oxides of nitrogen and C2H2), which are too few to judge, the two are off by 12.5% and 20.6%, or 16.1% and 19.5% with a rough value for SiMe4.", "The rates, and the cross sections away from the peak, aren't checked.", "On 240 measured photoelectron bands up to 20 eV, of 50 small closed-shell molecules with no metal (matched in order), G₀W₀ is off by a mean of 0.24 eV (1.6%) and at most 1.0 eV, which passes the limit of 3% that was set beforehand. On 58 measured first bands of closed shells, many with heavy atoms, G₀W₀ is off by a mean of 0.15 eV (1.3%) and at most 0.5 eV, which passes the limit of 3% that was set beforehand. Radicals' aren't checked.", "On 16 measured polarisabilities (of hydrides, halides, three metallocenes and OsO4), ωB97M-V is off by a mean of 0.31 Å³ (3.6%), which passes the limit of 6% that was set beforehand, as do its trends. It had no case like this one, so this counts as unchecked."], "vertical_ionisation_energy_eV": {"ωB97M-V": 7.41, "PBE0-D3(BJ)": 7.37, "r²SCAN-D4": 7.33, "B2GP-PLYP-D3(BJ)": 7.31, "CCSD(T)": 7.31}, "Hartree–Fock_orbitals_[binding_eV,kinetic_eV,electrons]": [[8.2, 24.6, 1, "moved to the ionisation energy"], [10.4, 38.8, 1], [11.3, 34.0, 1], [11.5, 41.4, 1], [12.6, 31.8, 1], [12.8, 24.0, 1], [13.6, 26.1, 1], [14.3, 38.4, 2], [17.3, 35.1, 2], [17.7, 33.7, 2], [18.7, 22.7, 1], [19.5, 20.5, 1], [30.1, 49.6, 2], [30.8, 46.2, 2], [422.7, 601.9, 4]], "BEB_cross_section_Å²": {"8 eV": 0.0934, "10 eV": 0.417, "12 eV": 0.833, "15 eV": 1.85, "20 eV": 3.72, "30 eV": 6.46, "50 eV": 8.61, "70 eV": 8.98, "100 eV": 8.64, "200 eV": 6.75, "500 eV": 3.91, "1000 eV": 2.36}, "its_peak": {"eV": 70, "Å²": 8.98}, "BEB_rate_coefficient_for_Maxwellian_electrons_m³_per_s": {"kT = 2 eV": {"value": 5.1e-16, "with_the_methods'_highest_and_lowest_ionisation_energies": [5.1e-16, 5.4e-16]}, "kT = 3 eV": {"value": 2.9e-15, "with_the_methods'_highest_and_lowest_ionisation_energies": [2.9e-15, 3e-15]}, "kT = 5 eV": {"value": 1.5e-14, "with_the_methods'_highest_and_lowest_ionisation_energies": [1.5e-14, 1.5e-14]}, "kT = 10 eV": {"value": 6.8e-14, "with_the_methods'_highest_and_lowest_ionisation_energies": [6.8e-14, 6.9e-14]}}, "on_G₀W₀'s_levels": {"G₀W₀_levels_[binding_eV,kinetic_eV,electrons,make-up]": [[7.6, 26.6, 1, "39% Ge 4p, 34% N 2p"], [9.6, 40.8, 1, "91% N 2p"], [10.3, 42.4, 1, "92% N 2p"], [10.6, 34.0, 1, "74% N 2p"], [11.4, 32.0, 1, "64% N 2p, 25% Ge 4p"], [12.2, 24.7, 1, "40% H 1s, 27% N 2p"], [12.8, 26.0, 1, "39% H 1s, 30% N 2p"], [13.4, 39.5, 2, "72% N 2p"], [16.3, 35.9, 2, "64% N 2p, 32% H 1s"], [16.7, 34.2, 2, "64% N 2p, 31% H 1s"], [17.6, 21.4, 2, "42% N 2p, 38% Ge 4s"], [26.2, 50.5, 2, "62% N 2s, 28% H 1s"], [26.7, 46.5, 2, "59% N 2s, 26% H 1s"], [391.6, 601.4, 4, "100% N 1s", "DFT's"]], "BEB_cross_section_Å²": {"8 eV": 0.0621, "10 eV": 0.379, "12 eV": 0.969, "15 eV": 2.22, "20 eV": 4.39, "30 eV": 7.36, "50 eV": 9.6, "70 eV": 9.94, "100 eV": 9.51, "200 eV": 7.37, "500 eV": 4.25, "1000 eV": 2.56}, "its_peak": {"eV": 68, "Å²": 9.94}, "BEB_rate_coefficient_for_Maxwellian_electrons_m³_per_s": {"kT = 2 eV": 5.4e-16, "kT = 3 eV": 3.3e-15, "kT = 5 eV": 1.7e-14, "kT = 10 eV": 7.8e-14}, "agreement": "Its first level, at 7.56 eV, is 2% above ωB97M-V's vertical ionisation energy. Its peak is 11% above that on Hartree–Fock's levels, and its rate at kT = 3 eV is 13% above theirs."}, "in_ωB97M-V": {"dipole_moment_D": 1.66, "mean_polarisability_Å³": 8.42}, "atoms_in_ωB97X-D3(BJ)_Å": "Ge 0.000 0.000 0.000; H 0.183 -1.375 0.710; N 1.552 0.431 -0.906; H 1.593 0.166 -1.880; H 1.825 1.401 -0.806; N -0.084 1.251 1.354; H -0.601 0.963 2.173; H -0.383 2.178 1.085", "run_times": ["ωB97X-D3(BJ) relaxations of a neutral species, with its vibrations, and its single points in four functionals and with spin–orbit coupling, and its ions at that structure, its Hartree–Fock orbitals and its dipole in small fields, in PySCF (8 atoms): 387 s on 4 vCPUs (AMD EPYC).", "ωB97X-D3(BJ) single points of a neutral and its cation, with the neutral's Hartree–Fock orbitals and G0W0 levels, in PySCF (8 atoms): 42 s on 4 vCPUs (Intel Xeon)."]}